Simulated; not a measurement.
{"formula": "CrFeRh", "space_group": "I4mm", "property": "Bader charges", "method": {"name": "r²SCAN, with Bader's analysis of the density", "program": "our DFT code", "known_error": "In our tests on over 100 crystals, our DFT code's and VASP's mean charges of an element differed by 0.01 e in the median, and by about 0.3 e at most, in perchlorates, where our DFT code's match a calculation with all the electrons."}, "notes": ["A Bader charge is not an oxidation state: in a salt it's usually smaller, and in an alloy it also counts how the atoms share the space.", "Our own script averages the atoms' charges, and gives any maximum of the density on a bond between two like atoms of a non-metal or metalloid to those atoms.", "Electrons between the atoms, as in an electride, count as an atom's unless the density has a maximum there.", "The remaining notes are on the crystal's structure and ground state.", "r²SCAN puts the magnetic metals Cr, Fe and Co too low in energy beside many of their compounds, so one that has been made can seem unstable, most of all where that element is among its competing phases.", "r²SCAN can give a metal moments that are too large, or that the real one lacks, and can choose the wrong order.", "r²SCAN's large moments on Cr made several metals' volumes over 5% too large in our tests."], "caution": "The crystal's structure or ground state is in some doubt; see the notes after the results.", "values": {"mean_charges_e": {"Cr": 0.7, "Fe": 0.21, "Rh": -0.91}, "mean_basin_volumes_Å3": {"Cr": 10.8, "Fe": 11.8, "Rh": 17.6}}, "structure": {"cell": {"a": 3.055, "c": 8.607}, "sites": [["Cr", "2a", 0, 0, 0], ["Fe", "2a", 0, 0, 0.3495], ["Rh", "2a", 0, 0, 0.6822]], "relaxed_in": "r²SCAN", "starting_structure": "a calculated one from the Alexandria database"}, "ground_state": {"method": "r²SCAN", "program": "our DFT code", "energy_above_hull_meV_per_atom": 135, "magnetic_order": "antiferromagnetic"}, "notes_on_the_results": {"notes": ["The remaining notes are on the crystal's structure and ground state.", "The crystal's relaxation moved far from the starting structure.", "The crystal's relaxation began in space group Imm2 with 3 atoms in the primitive cell, and ended within 0.03 Å of the higher symmetry of space group I4mm.", "The ground state leaves out spin–orbit coupling, which is strong on Rh, and can change or remove the moments, and with them the order and any gap."]}, "run_times": {"this_property": ["Our DFT code, r²SCAN single point with Bader charges (6 atoms, 1,056 k-points, spin-polarised): 68 s on 4 vCPUs (AMD EPYC)."]}}